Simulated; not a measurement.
{"formula": "AcMn3Cr4O12", "space_group": "Im-3", "property": "refractive index and optical absorption", "method": {"name": "r²SCAN+U by independent particles, moved to HSE06's gap, without excitons, local fields, phonons or spin–orbit coupling", "program": "dft", "known_error": "We have no test on magnets, and in our tests on 54 other crystals with direct gaps over 1.2 eV, it missed the refractive index measured below the gap by 3% on average."}, "notes": ["In a magnet one shift for all transitions is crude, and those within an ion's own shell, which colour many such crystals, are missing.", "The onsets share the error of HSE06's gap. In our tests on 44 magnetic insulators of 3d metals, HSE06 missed the measured gap, mostly an edge of absorption, by 0.7 eV on average, and was usually too wide.", "The remaining notes are on the crystal's structure and ground state.", "In our tests on oxides, the gap in r²SCAN with a U missed measured ones by 0.5 eV on average, and was about as often too wide as too narrow.", "r²SCAN+U can choose the wrong magnetic order, or give one to a crystal that really has none."], "structure": {"cell": {"a": 7.448}, "sites": [["Mn", "6b", 0, 0.5, 0.5], ["Cr", "8c", 0.25, 0.25, 0.25], ["Ac", "2a", 0, 0, 0], ["O", "24g", 0, 0.1787, 0.3122]], "relaxed_in": "r²SCAN+U (U = 1.7 eV on Mn and 1 eV on Cr)", "starting_structure": "a calculated one from the Alexandria database"}, "values": {"refractive_index_at_long_wavelengths": 2.28, "electronic_permittivity": 5.21, "refractive_index_at_589_nm": 2.37, "abbe_number": 17, "onset_of_direct_absorption_at_1_per_μm_eV": 3.35, "onset_above_band_gap_eV": 0.0, "onset_of_direct_absorption_at_10_per_μm_eV": 3.63, "direct_absorption_at_589_nm_per_μm": 0, "efficiency_of_an_ideal_solar_cell_0.5_μm_thick_by_direct_absorption_percent": 1.9}, "ground_state": {"method": "r²SCAN+U", "program": "dft", "energy_above_hull_meV_per_atom": 0, "magnetic_order": "antiferromagnetic"}, "notes_on_the_results": {"notes": ["Every transition is moved up by 1.44 eV, which makes the least direct gap 3.35 eV, as in HSE06. That is also its band gap.", "The transition across r²SCAN+U's least direct gap is weak: its Kane energy 2|p|²/m is 0.09 eV, as a mean over polarisations. Several states lie at each end, and the Kane energy is summed over those at one end. The first transition at that point whose mean Kane energy is 1 eV or more lies 1.97 eV higher.", "Up to 10 eV, the mean ε₂, smoothed by 0.1 eV, has peaks of 3.6 at 3.9 eV, 6.5 at 7.2 eV and 5.1 at 8.7 eV."]}, "run_times": {"this_property": ["HSE06 single point with band energies (40 atoms, 3×3×3 k-mesh, bands at 1 k-point, spin-polarised): 71 s on 32 vCPUs (Intel Xeon).", "r²SCAN+U single point with independent-particle optics, 2 runs (40 atoms, 108 k-points, spin-polarised): 74 s (1 k-point for the optics, 147 empty bands) and 37 min (193 empty bands, k·p interpolation between the k-points) on 16 vCPUs (Intel Xeon).", "Together these used 11 vCPU-hours."]}}